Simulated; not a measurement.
{"formula": "WS2", "space_group": "P6_3/mmc", "property": "a dopant's or impurity's charge states, levels and formation energy", "of": {"defect": "interstitial As"}, "series": ["Guests between the atoms in WS2 (P6_3/mmc)", "As between the atoms in different crystals"], "results": {"r²SCAN+rVV10": {"method": {"name": "r²SCAN+rVV10 supercell at one k-point, searched from several starting structures in PBEsol, corrected for its size, and set against HSE06's band edges, with the energies of the states that are stable or nearly so from a larger supercell of 114 atoms at four k-points", "program": "VASP 6.6.1 for the supercells and the alignment of the band edges, and our DFT code for the host's permittivities, gap in HSE06 and competing phases, with our own scripts for the search, the relaxations and the size correction", "known_error": "As it's run here, against 10 measured levels of interstitials (all in Si or Ge), this method was 0.08 eV off on average, or 7% of the gap (18% at worst), where guessing mid-gap is 27% off. Any that it didn't find in the gap (2) count as at its edge. That passed our mark. The tests of the method as it's run here weren't blind: the calculation, and our rules for which values count, were refined after results on those cases had been seen, though nothing was fitted to them. Formation energies were checked only for 8 interstitial 3d metals in Si, and were 0.43 eV (16%) from measured ones on average, and mostly too low.", "formation_energies": "They are VASP's, all raised by 0.02 eV, which is our DFT code's difference from it on single points at a charge of −1, each with its own elements. That is because VASP's PAW files here are lighter."}, "values": {"host_band_gap_in_HSE06_eV": 1.58, "stable_charges": [2, 1, -1], "transition_levels": [{"charges": "+2/+1", "below_conduction_band_eV": 1.31}, {"charges": "+1/-1", "above_valence_band_eV": 0.57, "below_conduction_band_eV": 1.01}], "formation_energy_with_fermi_level_at_valence_band_top_eV": {"+3": 4.41, "+2": 4.18, "+1": 4.45, "0": 5.13, "-1": 5.58}, "formation_energy_with_fermi_level_in_mid_gap_eV": 4.79, "growth_for_these_energies": {"favours_the_defect": "most", "chemical_potentials_from_elements_at_0_K_eV": {"As": 0.0}, "in_equilibrium_with": ["elemental As"]}, "unpaired_electrons": {"+2": 1, "+1": null, "-1": 0}, "capture_of_a_carrier": {"charge_before": 1, "captures": "electron", "zero_phonon_line_eV": 0.9, "relaxation_energy_eV": 0.21, "mean_phonon_energy_meV": null, "huang_rhys_factor": null, "classical_barrier_to_nonradiative_capture_eV": null, "emission_peak_if_radiative_eV": 0.69, "emission_width_at_300_K_eV": null}}, "bader_charges": {"method": "Bader's partition of r²SCAN+rVV10's density in our DFT code, on VASP's structures and spins, in units of e. They are usually much smaller than formal charges.", "by_the_cell's_charge": {"+2": {"guest": 0.87, "nearest_neighbours": [{"element": "S", "count": 6, "mean_charge": -0.76, "in_the_perfect_crystal": -0.73}]}, "+1": {"guest": 0.7, "nearest_neighbours": [{"element": "S", "count": 6, "mean_charge": -0.76, "in_the_perfect_crystal": -0.73}]}, "−1": {"guest": -0.1, "nearest_neighbours": [{"element": "W", "count": 3, "mean_charge": 1.32, "in_the_perfect_crystal": 1.46}, {"element": "S", "count": 1, "mean_charge": -0.48, "in_the_perfect_crystal": -0.73}]}}}, "second_code": {"method": "Our DFT code repeated the stable states in r²SCAN+rVV10 as single points on VASP's structures and spins, with its own PAW files and its own energies of the elements. It then searched each for a lower electronic state, with the spin free and the atoms held. The structures, the band edges, any change in a larger supercell and any hydrogen-like estimate are taken from the first calculation, so those aren't checked.", "levels_above_valence_band": {"(+2/+1)": {"difference_as_percent_of_the_gap": 0.0}, "(+1/−1)": {"VASP_eV": 0.57, "dft_eV": 0.57, "difference_as_percent_of_the_gap": 0.1}}, "formation_energy_from_the_elements_in_mid_gap": {"VASP_eV": 4.78, "dft_eV": 4.79, "difference_as_percent": 0.4}, "search_by_charge": {"+2": "It found no state more than 0.05 eV lower.", "+1": "It found no state more than 0.05 eV lower.", "−1": "It found no state more than 0.05 eV lower."}}}, "HSE06": {"method": {"name": "HSE06 supercell at one k-point, with the atoms relaxed from where r²SCAN+rVV10 left them after a search in PBEsol, and corrected for its size, with r²SCAN+rVV10's changes of energy in a larger supercell of 114 atoms at four k-points", "program": "Our DFT code, after the semilocal runs in VASP 6.6.1, with our own scripts for the search, the relaxations and the size correction", "known_error": "As it's run here, against 9 measured levels of interstitials (all in Si or Ge), this method was 0.13 eV off on average, or 12% of the gap (28% at worst), where guessing mid-gap is 26% off. Any that it didn't find in the gap (2) count as at its edge. That missed our pass mark, since it lacked over a fifth of the levels. It gave no value for 1 more. The tests of the method as it's run here weren't blind: the calculation, and our rules for which values count, were refined after results on those cases had been seen, though nothing was fitted to them."}, "values": {"host_band_gap_eV": 1.59, "stable_charges": [2, 1, -1], "transition_levels": [{"charges": "+2/+1", "above_valence_band_eV": 0.22, "below_conduction_band_eV": 1.37}, {"charges": "+1/-1", "above_valence_band_eV": 0.41, "below_conduction_band_eV": 1.18}]}}, "DD-RSH-CAM": {"method": {"name": "DD-RSH-CAM supercell at one k-point, with the atoms relaxed from where r²SCAN+rVV10 left them after a search in PBEsol, and corrected for its size, with r²SCAN+rVV10's changes of energy in a larger supercell of 114 atoms at four k-points", "program": "Our DFT code, after the semilocal runs in VASP 6.6.1, with our own scripts for the search, the relaxations and the size correction", "known_error": "As it's run here, against 9 measured levels of interstitials (all in Si or Ge), this method was 0.23 eV off on average, or 20% of the gap (54% at worst), and mostly too high, where guessing mid-gap is 26% off. Any that it didn't find in the gap (2) count as at its edge. That missed our pass mark, since it lacked over a fifth of the levels. It gave no value for 1 more. The tests of the method as it's run here weren't blind: the calculation, and our rules for which values count, were refined after results on those cases had been seen, though nothing was fitted to them."}, "values": {"host_band_gap_eV": 1.62, "stable_charges": [2, 1, -1], "transition_levels": [{"charges": "+2/+1", "above_valence_band_eV": 0.26, "below_conduction_band_eV": 1.36}, {"charges": "+1/-1", "above_valence_band_eV": 0.47, "below_conduction_band_eV": 1.15}]}}}, "formation_energy_from_the_elements_in_mid_gap": {"about": "The guest comes from its element at 0 K, and any atom that it replaces returns to its own, so no compound limits their chemical potentials. The Fermi level is in the middle of HSE06's gap, and each method has its own lowest charge there. The elements have r²SCAN's structures and magnetic orders in each method, but for weak moments and moves worth under 0.05 eV, and any change that r²SCAN found in a larger supercell is added in each. Unless it's noted otherwise, the r²SCAN and rev-vdW-DF2 values are VASP's, shifted by our DFT code's difference from it on single points in r²SCAN. The HSE06 value comes from the same code and supercells as its levels, with no dispersion forces. The rev-vdW-DF2 value comes from single points in VASP on r²SCAN's structures and spins, at each charge within 0.5 eV of the lowest in r²SCAN. HSE06's and rev-vdW-DF2's formation energies haven't been checked against measurements.", "r²SCAN+rVV10": {"program": "VASP, shifted towards our DFT code", "charge": -1, "energy_eV": 4.79}, "HSE06": {"program": "our DFT code", "charge": -1, "energy_eV": 4.8, "by_charge_with_fermi_level_at_valence_band_top_eV": {"+2": 4.55, "+1": 4.78, "−1": 5.6}}, "rev-vdW-DF2": {"program": "VASP, shifted towards our DFT code", "charge": -1, "energy_eV": 4.67}, "agreement": {"on_the_sign": "they agree", "spread_eV": 0.13, "spread_as_percent_of_the_mean_size": 3}}, "explaining_quantities": {"about": "These are for the first supercell, and the charges that came out stable, except those whose energy is only an estimate. Each functional relaxes from the last one's structure, and stops once it's predicted to gain under 8 meV more (16 in r²SCAN, after its first step), so distances may be a few hundredths of an Å off its own minimum, or still the last one's. One k-point can split bonds that should be equal, by as much as 6% for a soft centre in a narrow gap, and so a splitting of that size doesn't show a real distortion. A guest's move off its site may be false too. Orbitals are Kohn–Sham ones at the supercell's one k-point, which misses the band edges, and count from that functional's own valence-band top with no correction for the cell's charge, so they aren't transition levels. The nearest atoms needn't all be bonded.", "host_band_edges_on_r²SCAN+rVV10's_structure_with_the_mean_potentials_aligned": {"r²SCAN+rVV10": {"valence_band_top_eV": 0.0, "conduction_band_bottom_eV": 1.15}, "HSE06": {"valence_band_top_eV": -0.25, "conduction_band_bottom_eV": 1.33}}, "host_static_permittivity_in_r²SCAN_principal_values": [5.4, 13.3, 13.3], "r²SCAN+rVV10": {"moments_and_shares": "within VASP's atomic spheres", "by_charge": {"+2": {"nearest_atoms_Å": {"S": [2.47, 2.48, 2.51, 2.51, 2.54, 2.54]}, "largest_move_of_a_host_atom_Å": 0.16, "the_cell's_moment_μB": 1, "highest_filled_orbital": {"eV": 0.12, "percent_on_the_guest": 31}, "lowest_empty_orbital": {"eV": 0.43, "percent_on_the_guest": 23}}, "+1": {"is_settled": false, "nearest_atoms_Å": {"S": [2.48, 2.49, 2.51, 2.51, 2.57, 2.58]}, "largest_move_of_a_host_atom_Å": 0.19, "the_cell's_moment_μB": 2, "moment_on_the_guest_μB": 0.51, "highest_filled_orbital": {"eV": 0.33, "percent_on_the_guest": 22}, "lowest_empty_orbital": {"eV": 0.73, "percent_on_the_guest": 29}}, "-1": {"nearest_atoms_Å": {"S": [2.06], "W": [2.41, 2.41, 2.47]}, "largest_move_of_a_host_atom_Å": 1.61, "the_cell's_moment_μB": 0, "highest_filled_orbital": {"eV": -0.03, "percent_on_the_guest": 4}, "lowest_empty_orbital": {"eV": 1.51, "percent_on_the_guest": 0}}}}, "HSE06": {"moments_and_shares": "Hirshfeld's and Voronoi's, in our DFT code", "by_charge": {"+2": {"nearest_atoms_Å": {"S": [2.46, 2.46, 2.46, 2.47, 2.58, 2.58]}, "largest_move_of_a_host_atom_Å": 0.18, "the_cell's_moment_μB": 1, "moment_on_the_guest_μB": 0.41, "highest_filled_orbital": {"eV": -0.04, "percent_on_the_guest": 33}, "lowest_empty_orbital": {"eV": 0.91, "percent_on_the_guest": 24}}, "+1": {"nearest_atoms_Å": {"S": [2.49, 2.49, 2.52, 2.52, 2.58, 2.58]}, "largest_move_of_a_host_atom_Å": 0.19, "the_cell's_moment_μB": 2, "moment_on_the_guest_μB": 0.72, "highest_filled_orbital": {"eV": 0.35, "percent_on_the_guest": 24}, "lowest_empty_orbital": {"eV": 1.13, "percent_on_the_guest": 31}}, "-1": {"nearest_atoms_Å": {"S": [2.05], "W": [2.41, 2.41, 2.47]}, "largest_move_of_a_host_atom_Å": 1.6, "the_cell's_moment_μB": 0, "highest_filled_orbital": {"eV": -0.15, "percent_on_the_guest": 6}, "lowest_empty_orbital": {"eV": 1.98, "percent_on_the_guest": 0}}}}, "DD-RSH-CAM": {"moments_and_shares": "Hirshfeld's and Voronoi's, in our DFT code", "by_charge": {"+2": {"nearest_atoms_Å": {"S": [2.46, 2.46, 2.47, 2.48, 2.56, 2.56]}, "largest_move_of_a_host_atom_Å": 0.16, "the_cell's_moment_μB": 1, "moment_on_the_guest_μB": 0.38, "highest_filled_orbital": {"eV": 0.08, "percent_on_the_guest": 32}, "lowest_empty_orbital": {"eV": 0.93, "percent_on_the_guest": 24}}, "+1": {"no_atom_moved_in_this_functional": true, "nearest_atoms_Å": {"S": [2.49, 2.5, 2.52, 2.52, 2.58, 2.58]}, "largest_move_of_a_host_atom_Å": 0.19, "the_cell's_moment_μB": 2, "moment_on_the_guest_μB": 0.69, "highest_filled_orbital": {"eV": 0.36, "percent_on_the_guest": 24}, "lowest_empty_orbital": {"eV": 1.16, "percent_on_the_guest": 32}}, "-1": {"nearest_atoms_Å": {"S": [2.05], "W": [2.41, 2.42, 2.48]}, "largest_move_of_a_host_atom_Å": 1.6, "the_cell's_moment_μB": 0, "highest_filled_orbital": {"eV": -0.12, "percent_on_the_guest": 5}, "lowest_empty_orbital": {"eV": 2.01, "percent_on_the_guest": 0}}}}}, "structure": {"host": {"relaxed_in": "r²SCAN+rVV10", "relaxed_by": "our DFT code", "cell": {"a": 3.17, "c": 12.494}, "sites": [["W", "2c", "1/3", "2/3", 0.25], ["S", "4f", "1/3", "2/3", 0.6249]], "starting_structure": "a measured one from the Crystallography Open Database"}, "defect_in_r²SCAN+rVV10": {"supercell_vectors_Å": [[9.511, 0.0, 0.0], [4.756, 8.237, 0.0], [0.0, 0.0, 12.494]], "the_16_nearest_atoms_from_the_guest_by_charge_Å": {"+2": [["S", 0.01, -1.82, 1.68], ["S", 0.0, 1.82, -1.68], ["S", -1.58, -0.93, -1.71], ["S", 1.59, 0.93, 1.71], ["S", -1.6, 0.95, 1.72], ["S", 1.61, -0.95, -1.72], ["W", -1.6, -0.91, 3.24], ["W", -1.59, 0.92, -3.24], ["W", 1.6, -0.92, 3.24], ["W", 1.61, 0.91, -3.24], ["W", 0.01, -1.85, -3.27], ["W", 0.0, 1.85, 3.26], ["S", -3.16, -1.83, 1.66], ["S", 3.17, 1.83, -1.66], ["S", 0.0, -3.66, -1.66], ["S", -3.17, 1.83, -1.66]], "+1, not settled": [["S", -0.01, 1.82, -1.69], ["S", 0.0, -1.83, 1.69], ["S", 1.58, -0.94, -1.7], ["S", -1.59, 0.93, 1.71], ["S", 1.63, 0.95, 1.75], ["S", -1.64, -0.96, -1.74], ["W", 1.6, 0.92, -3.24], ["W", -1.6, -0.92, 3.24], ["W", -1.6, 0.91, -3.26], ["W", 1.59, -0.91, 3.26], ["W", 0.0, 1.84, 3.27], ["W", -0.01, -1.84, -3.26], ["S", 3.16, -1.83, 1.67], ["S", -0.01, 3.66, 1.67], ["S", -3.17, 1.82, -1.67], ["S", 3.17, 1.83, -1.66]], "-1": [["S", -0.01, 0.84, -1.88], ["W", -1.66, -0.93, 1.47], ["W", 1.66, -0.93, 1.47], ["W", 0.0, 1.94, 1.53], ["S", 0.0, 0.01, 2.98], ["S", -1.61, -2.71, -0.15], ["S", 1.6, -2.72, -0.15], ["S", 3.16, 0.02, -0.16], ["S", -3.17, 0.02, -0.16], ["S", 1.55, 2.78, -0.11], ["S", -1.56, 2.78, -0.11], ["W", 0.0, -3.62, 1.39], ["W", -3.17, 1.86, 1.4], ["W", 3.17, 1.87, 1.4], ["S", 1.55, -0.87, -3.68], ["S", -1.56, -0.88, -3.68]]}}}, "notes": {"on all the methods": ["Charges from +3 to −3 were calculated, in a supercell of 54 atoms whose images lie 9.5 Å apart. There, at one mean-value k-point, away from Γ, VASP relaxed 109 defect structures with PBEsol, and then, with r²SCAN+rVV10, the best at each charge that the defect held. A relaxation stops, often at its first step in the second functional, once it is predicted to gain under 4 meV more in the first or 8 meV in the second (16 after its first step), and that gain is counted. One that runs out of steps may have up to 50 meV left. The size correction (after Kumagai and Oba) uses a static permittivity of 5.4 to 13.3 by axis. That correction takes the crystal as uniform, and served for the search's comparisons of sites, structures and spins in PBEsol and r²SCAN+rVV10, and for relaxation energies. For the formation energies and levels it was then replaced, in each functional and supercell, by a like correction for a Gaussian charge in a stack of dielectric slabs, one for each layer, with 0.8 Å of vacuum between them and the same overall permittivities. That includes a dipole across the nearest gap between layers, whose size was matched to the far atoms' potentials. None of the tests against measurements used the slabs. Of the structures in PBEsol, 60 began from random places, at charges of +3, +2, +1, 0 and −1, and twelve of these came to no usable end. Where PBEsol left other forms near the best there, the lowest few were relaxed in r²SCAN+rVV10 too. Last, 13 in PBEsol began from the best structure of a nearby charge. That stage found no clearly lower state that is counted.", "Only its likeliest places and some random ones were calculated, so a lower one may have been missed.", "A guest that takes a host atom's site, and leaves that atom between the others, can count as this defect too, but the search often misses such forms. The values aren't compared with those of the two as separate defects, which may cost less.", "At a charge of −1 it has in effect taken one S's site in the first supercell, so the atom without a site is the host's.", "Only the nearest neighbours are listed, so longer bonds may be left out.", "Every value leaves out spin–orbit coupling, which in r²SCAN+rVV10 narrows the host's gap by 0.05 eV (4%).", "The host was relaxed with its symmetry kept. On a coarser k-mesh that both codes took, VASP's gap with the supercell's PAW files differs from our DFT code's in HSE06 by +0.033 eV (+2.1%), and in DD-RSH-CAM by +0.042 eV (+2.6%). The conduction-band bottom is set by our DFT code's gap, so depths below it from VASP's cells would change by as much against VASP's own.", "DD-RSH-CAM's share of exact exchange comes from the electronic permittivity in r²SCAN, and wasn't made self-consistent. Fitted to the screening in the random-phase approximation on r²SCAN's bands, its inverse range is 1.40 Å⁻¹.", "The search can still miss a lower structure. In 91 settled defects of a random sample, twelve further random starting structures at each charge that they held lowered the least energy at some Fermi level by over 0.1 eV in 11, in r²SCAN's first supercell. The median of those falls was 0.4 eV (17% of the gap), and the largest 1.9 eV. Counting unstable charges too, 27 of 424 states fell by over 0.1 eV. This record's values include no such further random structures.", "To scale any error here, 0.1 eV is 6.3% of this crystal's gap in HSE06. The tests and other runs of ours that the methods' notes cite mostly used earlier builds of the programs."], "on r²SCAN+rVV10": ["Aligned by the mean electrostatic potential, HSE06's valence-band top lies 0.25 eV below r²SCAN+rVV10's, and its conduction-band bottom 0.19 eV above r²SCAN+rVV10's, whose gap is 1.15 eV with the supercell's settings. Unless it is said below, a deep level stays put while those edges move, so its depth changes by that edge's shift.", "With r²SCAN+rVV10, VASP also relaxed the states that are stable or nearly so in a larger supercell, of 114 atoms whose images lie 13.8 Å apart, and corrected them likewise. That changed their energies by −0.05 eV at +3, −0.05 eV at +2, +0.01 eV at +1, −0.01 eV at 0, −0.04 eV at 0 with the hole trapped and −0.01 eV at −1. In that cell they and the perfect crystal were last relaxed with four k-points in place of one, which by itself changed their energies by up to 0.01 eV, except that a state with a trapped or a widely spread carrier kept one, and takes that change from a state without it. The results include those changes, while the structures and the relaxation that follows a capture are the first cell's. Any other charge takes the change of the nearest one that was repeated without a trapped carrier. Counting from the valence-band top, the first cell alone gave (+2/+1) at 0.21 eV; (+1/−1) at 0.58 eV.", "The level (+1/−1) takes more than one electron at once (negative U), and there the charge 0 lies 0.11 eV higher.", "At a charge of −1, it has 1 S at 2.06 Å and 3 W at 2.41 to 2.47 Å, and one S atom has moved 1.6 Å away from it, and two S have formed a bond of 2.26 Å. At a charge of +1, with two unpaired electrons and 31% of the atoms' spin on one As, it has 6 S at 2.48 to 2.58 Å. At a charge of +2, with one unpaired electron and 37% of the atoms' spin on one As, it has 6 S at 2.47 to 2.54 Å.", "At a charge of +1 the defect can capture an electron from the conduction-band bottom, which frees 0.90 eV. The atoms then rearrange, by 14.4 amu^½ Å in mass-weighted distance, and give 0.21 eV to phonons, so the emission peaks at 0.69 eV. An atom moves by 1.5 Å or more, even to the nearest copy of the final structure. Any error in HSE06's gap passes into these energies. So this capture's relaxation probably includes a step from one well to another, which one pair of parabolas doesn't describe, and no phonon energy, Huang–Rhys factor, barrier or width is given. This capture is at the level (+1/0), 0.68 eV above the valence-band top and 0.90 eV below the conduction-band bottom. That isn't among the levels above, since the state at a charge of 0 misses being stable by 0.11 eV where it comes nearest. In that state, with one unpaired electron and 48% of the atoms' spin on one As, it has 2 S at 2.20 to 2.25 Å. In our tests of an earlier version of this method in GaN, emission peaks were 0.15 to 0.9 eV too low, or 4 to 26% of its gap. This capture's relaxation rests on one k-point in the first supercell, and has no usable check on more. ", "Each layer's mean position in its plane was held, since in a supercell one defect can make whole layers slide, as it couldn't in a large crystal. The spin isn't settled, since in the first supercell, with no unpaired electrons the charge of +1 lies only about 0.03 eV higher than with two. That near the valence-band top, and at so high a charge, (+2/+1) may not lie in the gap at all, given the error of the correction for the cell's size.", "With the Fermi level at the valence-band top, the formation energy is 8.29 eV at a charge of −2 and 10.46 eV at −3. By these runs those charges are never stable, and in a larger cell the defect may not keep them.", "The size correction reaches 2.0 eV in the first supercell, so the energy at a charge of +3 is less sure.", "The chemical potentials rest on energies at 0 K in r²SCAN+rVV10, by our DFT code, of the elements, the host and any competing phases, each relaxed within its symmetry and searched for lower magnetic states in small cells. Those phases were picked from lists of known and predicted crystals by earlier calculations and learned potentials' estimates, so one may have been missed. Unmeasured cells that seem to be only the host with a little of the guest weren't counted."], "on HSE06": ["Our DFT code then relaxed the perfect cell and nine of the defect's structures in HSE06, on the same lattice but without dispersion forces. The perfect cell's atoms moved by up to 0.01 Å, which gained 0.04 eV, and the defect's structures were given the same moves beforehand. The valence-band top and the gap of 1.59 eV are HSE06's by our DFT code for the crystal's own cell, whose atoms were relaxed likewise, but on a k-mesh and with its symmetry kept. That widened the gap by 0.01 eV.", "At each structure's end our DFT code searched for a lower electronic state, with the net spin free. The atoms were held in that search, so it can miss a state that is lower only once they have moved. For the states that count it found none more than 0.03 eV lower.", "With r²SCAN+rVV10, VASP also relaxed the states that are stable or nearly so in a larger supercell, of 114 atoms whose images lie 13.8 Å apart, and corrected them likewise. That changed their energies by −0.05 eV at +3, −0.05 eV at +2, +0.01 eV at +1, −0.01 eV at 0 and −0.01 eV at −1. In that cell they and the perfect crystal were last relaxed with four k-points in place of one, which by itself changed their energies by up to 0.01 eV, except that a state with a trapped or a widely spread carrier kept one, and takes that change from a state without it. HSE06 wasn't run in that cell, and its energies at those charges are given the same changes. Any other charge takes the change of the nearest one that was repeated without a trapped carrier. Where its own hole is spread and not trapped, that state takes the change of the one without it.", "As the Fermi level rises through the gap, the defect's charge goes from +2 to +1, then −1. (+2/+1) lies 0.22 eV above the valence-band top and 1.37 eV below the conduction-band bottom. (+1/−1) lies 0.41 eV above the valence-band top and 1.18 eV below the conduction-band bottom. It takes more than one electron at once (negative U), and there the charge 0 lies 0.15 eV higher.", "Counting from the valence-band top, the study from r²SCAN+rVV10's energies, in HSE06's gap of 1.58 eV on r²SCAN's structure, has (+2/+1) at 0.27 eV; (+1/−1) at 0.57 eV.", "At a charge of −1, it has 1 S at 2.05 Å and 3 W at 2.41 to 2.47 Å, and one S atom has moved 1.6 Å away from it, and two S have formed a bond of 2.29 Å. At a charge of +1, with two unpaired electrons and 34% of the atoms' spin on one As, it has 6 S at 2.49 to 2.58 Å. At a charge of +2, with one unpaired electron and 39% of the atoms' spin on one As, it has 6 S at 2.46 to 2.58 Å.", "The defect's own relaxation in HSE06 gained 0.01 eV at +3, 0.03 eV at +2, 0.01 eV at +1, 0.02 eV at 0, 0.01 eV at −1, 0.01 eV at −2 and 0.01 eV at −3.", "The following capture's numbers are only for information, and aren't settled, since one of its two states isn't counted as stable. At a charge of +1 the defect can capture an electron from the conduction-band bottom, which frees 1.03 eV. The atoms then rearrange, by 25.0 amu^½ Å in mass-weighted distance, and give 0.30 eV to phonons, so the emission peaks at 0.73 eV. An atom moves by 1.5 Å or more, even to the nearest copy of the final structure. By the forces that set off that motion, the phonons' mean energy is 9 meV, and so the Huang–Rhys factor is 34. That makes the band 0.12 eV wide at half its height in the cold, and 0.29 eV at 300 K. The two states' parabolas cross 0.45 eV up, which is the classical barrier to capture without light. Any error in HSE06's gap passes into these energies. This capture is at the level (+1/0), 0.56 eV above the valence-band top and 1.03 eV below the conduction-band bottom. That isn't among the levels above, since the state at a charge of 0 misses being stable by 0.15 eV where it comes nearest. In that state, with one unpaired electron and 65% of the atoms' spin on one S and one W, it has 1 S at 2.02 Å and 2 W at 2.39 Å, and one S atom has moved 1.5 Å away from it, and two S have formed a bond of 2.37 Å. The guest has a host atom's site at a charge of 0 but not at +1, so the zero-phonon line and any relaxation energy include that rearrangement, which a capture may not bring about.", "Each layer's mean position in its plane was held, since in a supercell one defect can make whole layers slide, as it couldn't in a large crystal. That near the valence-band top, and at so high a charge, (+2/+1) may not lie in the gap at all, given the error of the correction for the cell's size."], "on DD-RSH-CAM": ["Our DFT code then relaxed the perfect cell and nine of the defect's structures in DD-RSH-CAM, on the same lattice but without dispersion forces. The perfect cell's atoms moved by up to 0.01 Å, which gained 0.03 eV, and the defect's structures were given the same moves beforehand. The valence-band top and the gap of 1.62 eV are DD-RSH-CAM's by our DFT code for the crystal's own cell, whose atoms were relaxed likewise, but on a k-mesh and with its symmetry kept. That widened the gap by 0.01 eV. DD-RSH-CAM's share of exact exchange falls from 100% at short range to 9% at long range, which is the inverse of the crystal's electronic permittivity, and is half way between at 0.3 Å. Where a band edge is made of d levels whose shell isn't full, DD-RSH-CAM's gap can be far too wide: by 1 to 3 eV in the monoxides from MnO to NiO (Liu et al., 2020, J. Phys.: Condens. Matter 32, 015502). In our tests it is 0.7 eV too wide in TiO₂, whose shell is empty, and in LiCoO₂, whose cobalt has no moment, it is 6.5 eV where HSE06 gives 4.2.", "At each structure's end our DFT code searched for a lower electronic state, with the net spin free. The atoms were held in that search, so it can miss a state that is lower only once they have moved. For the states that count it found none more than 0.03 eV lower.", "With r²SCAN+rVV10, VASP also relaxed the states that are stable or nearly so in a larger supercell, of 114 atoms whose images lie 13.8 Å apart, and corrected them likewise. That changed their energies by −0.05 eV at +3, −0.05 eV at +2, +0.01 eV at +1, −0.01 eV at 0 and −0.01 eV at −1. In that cell they and the perfect crystal were last relaxed with four k-points in place of one, which by itself changed their energies by up to 0.01 eV, except that a state with a trapped or a widely spread carrier kept one, and takes that change from a state without it. DD-RSH-CAM wasn't run in that cell, and its energies at those charges are given the same changes. Any other charge takes the change of the nearest one that was repeated without a trapped carrier. Where its own hole is spread and not trapped, that state takes the change of the one without it.", "As the Fermi level rises through the gap, the defect's charge goes from +2 to +1, then −1. (+2/+1) lies 0.26 eV above the valence-band top and 1.36 eV below the conduction-band bottom. (+1/−1) lies 0.47 eV above the valence-band top and 1.15 eV below the conduction-band bottom. It takes more than one electron at once (negative U), and there the charge 0 lies 0.14 eV higher.", "Counting from the valence-band top, the study from r²SCAN+rVV10's energies, in HSE06's gap of 1.6 eV, has (+2/+1) at 0.27 eV; (+1/−1) at 0.57 eV. That puts (+2/+1) 1.31 eV and (+1/−1) 1.01 eV below HSE06's conduction-band bottom.", "At a charge of −1, it has 1 S at 2.05 Å and 3 W at 2.41 to 2.48 Å, and one S atom has moved 1.6 Å away from it, and two S have formed a bond of 2.28 Å. At a charge of +1, with two unpaired electrons and 33% of the atoms' spin on one As, it has 6 S at 2.49 to 2.58 Å. At a charge of +2, with one unpaired electron and 36% of the atoms' spin on one As, it has 6 S at 2.46 to 2.56 Å.", "The defect's own relaxation in DD-RSH-CAM gained 0.01 eV at +3, 0.02 eV at +2, 0.00 eV at +1, 0.01 eV at 0, 0.01 eV at −1, 0.01 eV at −2 and 0.01 eV at −3.", "The following capture's numbers are only for information, and aren't settled, since one of its two states isn't counted as stable. At a charge of +1 the defect can capture an electron from the conduction-band bottom, which frees 1.01 eV. The atoms then rearrange, by 14.5 amu^½ Å in mass-weighted distance, and give 0.27 eV to phonons, so the emission peaks at 0.74 eV. An atom moves by 1.5 Å or more, even to the nearest copy of the final structure. Any error in DD-RSH-CAM's gap passes into these energies. So this capture's relaxation probably includes a step from one well to another, which one pair of parabolas doesn't describe, and no phonon energy, Huang–Rhys factor, barrier or width is given. This capture is at the level (+1/0), 0.61 eV above the valence-band top and 1.01 eV below the conduction-band bottom. That isn't among the levels above, since the state at a charge of 0 misses being stable by 0.14 eV where it comes nearest. In that state, with one unpaired electron and 50% of the atoms' spin on one As, it has 2 S at 2.20 to 2.25 Å.", "Each layer's mean position in its plane was held, since in a supercell one defect can make whole layers slide, as it couldn't in a large crystal. That near the valence-band top, and at so high a charge, (+2/+1) may not lie in the gap at all, given the error of the correction for the cell's size."]}, "run_times": ["HSE06 single point, with a search for lower states, in our DFT code (54 atoms): 169 s on 8 vCPUs (AMD EPYC).", "HSE06 relaxation, with a search for lower states, in our DFT code, 2 runs (54 to 55 atoms): 97 to 288 s each on 8 vCPUs (AMD EPYC).", "HSE06 band edges of the host in our DFT code (6 atoms): 5 s on 16 vCPUs (AMD EPYC).", "HSE06 relaxation of the host's own cell in our DFT code (6 atoms): 15 s on 8 vCPUs (AMD EPYC).", "HSE06 band edges of the host in our DFT code (6 atoms): 19 s on 8 vCPUs (AMD EPYC).", "HSE06 relaxation, with a search for lower states, in our DFT code, 9 runs (55 atoms): 14 to 21 s each on one H200.", "DD-RSH-CAM single point, with a search for lower states, in our DFT code (54 atoms): 373 s on 8 vCPUs (AMD EPYC).", "DD-RSH-CAM relaxation, with a search for lower states, in our DFT code, 2 runs (54 to 55 atoms): 121 to 261 s each on 8 vCPUs (AMD EPYC).", "DD-RSH-CAM band edges of the host in our DFT code (6 atoms): 8 s on 16 vCPUs (AMD EPYC).", "DD-RSH-CAM relaxation of the host's own cell in our DFT code (6 atoms): 13 s on 8 vCPUs (AMD EPYC).", "DD-RSH-CAM band edges of the host in our DFT code (6 atoms): 12 s on 8 vCPUs (AMD EPYC).", "DD-RSH-CAM relaxation, with a search for lower states, in our DFT code, 9 runs (55 atoms): 21 to 41 s each on one H200.", "HSE06 single point, with a search for lower states, in our DFT code (55 atoms): 16 s on one H200.", "DD-RSH-CAM single point, with a search for lower states, in our DFT code (55 atoms): 26 s on one H200.", "HSE06 single point of a reference in our DFT code (2 atoms): 73 s on 8 vCPUs (Intel Xeon).", "r²SCAN+rVV10 single point, with a search for lower states, in our DFT code, 4 runs (54 to 55 atoms): 57 to 187 s each on 8 vCPUs (AMD EPYC, Intel Xeon).", "r²SCAN+rVV10 single point of a reference in our DFT code (2 atoms): 8 s on 8 vCPUs (Intel Xeon)."]}